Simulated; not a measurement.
{"formula": "Dy2Mn3Cu9P7", "space_group": "P-6", "property": "orbital make-up of the electronic states", "method": {"name": "r²SCAN, with Löwdin's projections of the states", "program": "our DFT code", "known_error": "In our tests on 61 crystals, our DFT code and VASP agreed within 0.05 eV on a centre and 1 point on a share nine times in ten, but another choice of orbitals often changes a share by 10 to 60% of itself, and typically moves a centre by 0.1 eV, or by 0.3 for an early metal's d and 0.7 for a metal's p."}, "notes": ["Our DFT code projects the states on free atoms' orbitals, made orthogonal by Löwdin's method, and our own script averages over energy, so counts and shares are approximate.", "A shell's centre is the mean energy of the middle 80% of its filled states, over all its element's atoms, and its marks are the means around their 10% and 90% points. Its count includes its share of the bonds, so a formally empty shell has one too.", "Energies are from the Fermi level, and states are counted down to −12 eV, or −17 for Dy 5d and P 3p. A shell may have gaps between its marks, so its centre is a mean and needn't be a level. Weight in a distant band can pull a mark far out, and the centre too.", "Densities of states are of both spins, and are converged to about 5%, except beside narrow peaks and in dips. Those at the Fermi level are averaged over about 0.1 eV, so beside a steep edge they take in its tail.", "The rest of the states lies in shells that aren't named, such as most elements' outer s, or in no orbital, as between the atoms. Most metals' empty p shells aren't projected on, so their neighbours' counts and shares take in part of that weight.", "The d shell of Dy is wide enough to take in part of the neighbours' states, so its weight in the filled states and at the Fermi level can be too high.", "The remaining notes are on the crystal's structure and ground state.", "Dy is calculated as trivalent, with its 4f electrons held in the core, so their moment and levels are left out. Its PAW file is pslibrary's, regenerated with an added f projector that was set by agreement with VASP.", "r²SCAN can give a metal moments that are too large, or that the real one lacks, and can choose the wrong order."], "caution": "The crystal's structure or ground state is in some doubt; see the notes after the results.", "structure": {"cell": {"a": 9.527, "c": 3.768}, "sites": [["Dy", "1a", 0, 0, 0], ["Dy", "1d", "1/3", "2/3", 0.5], ["Mn", "3j", 0.4458, 0.2048, 0], ["Cu", "3j", 0.0966, 0.7227, 0], ["Cu", "3k", 0.0456, 0.2861, 0.5], ["Cu", "3k", 0.4997, 0.4489, 0.5], ["P", "1f", "2/3", "1/3", 0.5], ["P", "3j", 0.0835, 0.461, 0], ["P", "3k", 0.2461, 0.2048, 0.5]], "relaxed_in": "r²SCAN", "starting_structure": "a measured one from the Crystallography Open Database"}, "values": {"filled_shells": {"Dy 5d": {"electrons_per_atom": 2.4, "centre_eV": null, "lower_mark_eV": null, "upper_mark_eV": -1.1}, "Mn 3d": {"electrons_per_atom": 5.6, "centre_eV": -3.57, "lower_mark_eV": -5.5, "upper_mark_eV": -1.6}, "Cu 3d": {"electrons_per_atom": 9.7, "centre_eV": -4.0, "lower_mark_eV": -5.5, "upper_mark_eV": -2.5}, "P 3p": {"electrons_per_atom": 4.3, "centre_eV": -4.77, "lower_mark_eV": -7.4, "upper_mark_eV": -1.3}}, "states_at_the_fermi_level_per_eV_per_atom": 0.065, "mean_states_per_eV_per_atom_in_ranges_from_the_fermi_level": {"−1.5 to 0 eV": 0.29, "−0.3 to 0 eV": 0.088, "0 to 0.3 eV": 0.16, "0 to 1.5 eV": 0.38}, "shares_at_the_fermi_level_percent": {"P 3p": 34, "Mn 3d": 21, "Cu 3d": 16, "Dy 5d": 16, "the rest": 13}, "states_at_the_fermi_level_per_eV_per_atom_of_its_element": {"Dy 5d": 0.11, "Mn 3d": 0.095, "Cu 3d": 0.025, "P 3p": 0.066}}, "ground_state": {"method": "r²SCAN", "program": "our DFT code", "energy_above_hull_meV_per_atom": 0, "magnetic_order_without_4f_moments": "antiferromagnetic", "kind_of_order_is_decided_in_this_method": false}, "notes_on_the_results": {"notes": ["Part of Dy 5d lies far down, among the s bands, which pull its lower mark down to −10.5 eV, and can pull its centre too, which comes out at −4.22 eV, so neither is given as a value.", "Within 1.5 eV of the Fermi level the density of states, per eV and atom and averaged over about 0.1 eV, is highest (0.58) at the upper end of that range. Within 1.5 eV of the Fermi level it is lowest (0.064) at −0.05 eV.", "The remaining notes are on the crystal's structure and ground state.", "The magnetic order is undecided, since the lowest states are too close to rank with confidence.", "A non-collinear magnetic order, of which none was calculated, is likely to be lower.", "In its magnetic order, a distortion shifts atoms by up to 0.03 Å, which is averaged out in the structure that is given.", "The ground state's bands, in r²SCAN, touch or overlap only slightly, and that functional can close a real gap."]}, "run_times": {"this_property": ["Our DFT code, r²SCAN single point with density of states (42 atoms, 120 k-points, 476-point k-mesh for the density of states, spin-polarised): 31 min on 16 vCPUs (AMD EPYC)."]}}